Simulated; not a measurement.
{"formula": "Cs3TeSe", "space_group": "P-6", "property": "effective masses", "method": {"name": "r²SCAN+rVV10 without spin–orbit coupling or phonons, as the bare bands' conductivity masses, averaged over each edge's carriers at 300 K", "program": "The DFT code and BoltzTraP2 26.3.1", "known_error": "In our tests against HSE06 with spin–orbit coupling, r²SCAN's mean masses were 8% off for the electrons of 12 semiconductors and 13% off for the holes of nine, which were mostly too light."}, "notes": ["A carrier's mass is the harmonic mean over directions.", "The distance to the next band is the least at one k-point, among the states within 0.1 eV of the edge.", "Spin–orbit coupling on its heavy atoms can change the masses markedly.", "Values are capped at 50 mₑ. A heavier mass is only rough, and the interpolation's noise can make it far too light.", "The remaining notes are on the crystal's structure and ground state.", "The gap in r²SCAN+rVV10 is typically 20 to 30% too narrow, by our tests."], "structure": {"cell": {"a": 9.563, "c": 5.915}, "sites": [["Cs", "3j", 0.0379, 0.4236, 0], ["Cs", "3k", 0.2806, 0.2441, 0.5], ["Te", "1a", 0, 0, 0], ["Te", "1d", "1/3", "2/3", 0.5], ["Se", "2i", "2/3", "1/3", 0.2966]], "relaxed_in": "r²SCAN+rVV10", "starting_structure": "a calculated one from the Alexandria database"}, "values": {"electron_mass_mₑ": 0.43, "electron_masses_by_direction_mₑ": {"in the ab plane": "over 50", "along c": 0.14}, "electron_density_of_states_mass_mₑ": 3.3, "effective_density_of_conduction_states_at_300_K_per_cm3": 1.5e+20, "conduction_bottom_at": "A", "distance_to_the_next_conduction_band_eV": 2.02, "hole_mass_mₑ": 1.8, "hole_masses_by_direction_mₑ": {"in the ab plane": 5.7, "along c": 0.75}, "hole_density_of_states_mass_mₑ": 3.6, "effective_density_of_valence_states_at_300_K_per_cm3": 1.7e+20, "valence_top_at": "M", "distance_to_the_next_valence_band_eV": 0.01}, "ground_state": {"method": "r²SCAN+rVV10", "program": "dft", "energy_above_hull_meV_per_atom": 0, "magnetic_order": "none"}, "notes_on_the_results": {"notes": ["Electrons, whose edge lies at A: 260 mₑ in the ab plane and 0.14 along c, with a harmonic mean of 0.43. Their density-of-states mass, with all bands and valleys, is 3.29 mₑ. At the edge's own wavevector, the next band lies 2.17 eV higher. Among the states within 0.1 eV of the edge, that vertical distance falls to about 2.02 eV."]}, "run_times": {"this_property": ["r²SCAN+rVV10 single point with band energies (10 atoms, 36 k-points, bands at 20 k-points): 35 s on 4 vCPUs (Intel Xeon).", "r²SCAN+rVV10 single point with band energies, 5 runs (10 atoms, 36 k-points): from 19 s (bands at 249 k-points) to 2.2 min (bands at 320 k-points) on 16 vCPUs (Intel Xeon), summing to 4.2 min.", "BoltzTraP2, band interpolation and Boltzmann transport (10 atoms, 6 bands, 625 irreducible k-points): 18 s on 4 vCPUs (AMD EPYC).", "Together these used 70 vCPU-minutes."]}}